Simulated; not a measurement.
{"reaction": "[Co(C₆H₅O₇)(H₂O)₃] + e⁻ ⇌ [Co(C₆H₅O₇)(H₂O)₃]⁻", "what": "Reduction of Co(III) with 1 × citrate, at a net charge of 0, to Co(II), with no proton", "ligand": {"name": "citrate", "as_a_neutral_molecule": "C₆H₈O₇", "SMILES_without_its_movable_protons,_and_with_its_donors_numbered": "[O-:1]C(CC([O-:4])=[O:5])(CC([O-:6])=[O:7])C([O-:2])=[O:3]"}, "about": "An equilibrium in water at 25 °C and infinite dilution, of the sort that decides what wet etches, cleans and polishes dissolve and keep in solution. A complex here has one central atom, and is given in its lowest form found, with whatever number of bound waters that has. Ions and ligands are crossed to fill series, so many of these species would really precipitate, polymerise or react further, or form too slowly to be seen, and none of that is considered.", "series": ["Reduction of M(III) with 1 × citrate, at a net charge of 0, to M(II), with no proton", "Reduction of Co(III) with 1 × L, at a net charge of 0, to Co(II), with no proton", "Reduction of Co(III) with n × citrate, at a net charge of +3 − 3n, to Co(II), with no proton", "Reduction of Co(III) with 1 × citrate, at a net charge of q, to Co(II), with no proton"], "method": {"solvent": "There are two models of the water, both inside a continuum. The fuller one gives each solute 12 explicit outer waters, beyond any that are bound to its centre. The other has no outer waters. The continuum has no hydrogen bonds, and hydrates small or highly charged ions too weakly, so without outer waters a reaction that neutralises charge is often too favourable by many powers of ten.", "structures": "The learned potential OrbMol-v2, with a cheap continuum and corrections from DFT, searched the number of bound waters, the donors, the protons' places, the shape and the conformation. The lowest forms were then relaxed in B3LYP-D4 by PySCF, in C-PCM water with SMD's radii, with def2-SVP on H to F, def2-TZVP on heavier atoms (less the main groups' f functions), and diffuse functions on N, chalcogens and halogens. They were ranked by their free energy in ωB97M-V, the main method, less 8 kJ/mol for each bound water, which is our estimate of its gain from outer waters. The lowest was given outer waters, as were any close second and any likely form with one or two more bound waters, which may last only among outer ones. The lowest of those was then taken, by that method and the potential's vibrations, or by DFT's own where those were in doubt. It's used in every method. The model with no outer waters uses the form from which that cluster was begun, which needn't be its own lowest. Except under its clusters, a species is described below as it is with no outer waters.", "outer_waters": "The learned potential searched about 250 arrangements of the outer waters on that form, and B3LYP-D4 relaxed the whole of the likeliest cluster in which the solute keeps its protons and ligands. Its vibrations are from one-sided differences of DFT's forces, less the potential's estimate of their anharmonic error. A solute X has the chemical potential of X(H₂O)₁₂, less that of (H₂O)₁₂ at a twelfth of the liquid's concentration. One minimum so stands for the liquid's many arrangements. Bound waters may come off as it relaxes, which leaves more than 12 outer ones, and those further ones are subtracted at water's own chemical potential. The solute's conformation isn't searched again among the waters, so it may keep an inner hydrogen bond that they would really open. A free ligand, or an ion with only water's ligands, usually has the mean of two or three independent searches. Any CCSD(T) value with outer waters is ωB97M-V's, plus what CCSD(T) changes in the reaction without them, in which each proton is for this counted as H₃O⁺ less H₂O. There is none if a species has another form among the waters.", "free_energies": "All methods share the terms for nuclear motion: a rigid rotor with B3LYP-D4's unscaled harmonic vibrations, from differences of its forces, with Grimme's free-rotor entropy for modes under about 100 cm⁻¹. Small imaginary wavenumbers, which waters' nearly free turns often give, count as real. The terms include the spin's multiplicity and the symmetry number, which for a complex and its clusters is that of its donors on the nearest ideal polyhedron, halved if it's chiral and its ligand isn't. A linear complex has the whole molecule's, if that is larger. Other forms, conformers and orbital degeneracy aren't counted. Solutes are at 1 mol/L, and water is the pure liquid.", "stand_ins": "So it searched again, with a closed-shell element standing in for the centre, for the forms of [Co(C₆H₅O₇)(H₂O)₃], and for the forms and outer waters of [Co(C₆H₅O₇)(H₂O)₃]⁻. DFT relaxed both results with the real element, and the second was taken if it was clearly lower or a new form.", "energies": "Final energies are single points by PySCF, in the def2-TZVPD basis with density fitting, in SMD's continuum of water at 25 °C, with SMD18's radii for Br and I and at least 2 Å for each metal. Elements past Kr have def2's scalar-relativistic core potentials, and there is no other relativity, no spin–orbit coupling and no counterpoise correction. The second continuum is C-PCM, with 1.2 times the van der Waals radii (1.32 Å for H, and at least 2.4 Å for metals) and no surface tensions. The values in a vacuum are on the same structures. There most ions with two or more negative charges don't bind their last electrons, which only the basis holds in. Open shells are unrestricted. Several fillings of the centre's open shell were tried where its levels lie close. ", "water": "With outer waters, a water molecule's chemical potential is the step from (H₂O)₁₂ to (H₂O)₁₃, by the means of about 16 searches of each. Without them, it's that of one molecule in the continuum, at 55.34 mol/L.", "protons": "With outer waters, the proton's chemical potential is calculated, as the step from (H₂O)₁₂ to H⁺(H₂O)₁₂. Without them it isn't calculated: its hydration free energy is −1112.5 kJ/mol, which Tissandier and colleagues derived from measurements (as given by Kelly, Cramer and Truhlar, J. Phys. Chem. B 111, 408).", "electrons": "The electron is at the standard hydrogen electrode, with H₂ gas at 1 bar calculated in the same method.", "properties": "Charges, spins and Wiberg's bond orders are of ωB97M-V's orbitals in SMD, in intrinsic atomic orbitals that are built on the free atoms' Hartree–Fock orbitals. The frontier levels are that calculation's too, where the lowest empty one is often a diffuse state, and the dipole is about the centre of mass.", "tests": "Of 464 species that were searched again with twice the starts, 13 came out over 14 kJ/mol lower with outer waters, which is 2.5 powers of ten in a constant, and 13 as much higher. The largest fall was 25 kJ/mol. Of 925 searches of outer waters on ions that had several, 1 ended over 25 kJ/mol above their middle one, or the lower of two. Such a stray is left out, but wouldn't be noticed in a complex with a ligand, which nearly always has only one. In 189 reactions with no outer waters, ωB97M-V/def2-QZVPPD was 2.9 kJ/mol from the main method on average (4.2% of their free energies' mean size). In 189 reactions with no outer waters, ωB97M-V by Psi4 was 0.9 kJ/mol from the main method on average (1.3% of their free energies' mean size).", "runs": "The runs below include those on rival forms, whose warnings needn't apply to the forms that are used."}, "results": [{"model": "with 12 outer waters", "equation": "[Co(C₆H₅O₇)(H₂O)₃] + e⁻ ⇌ [Co(C₆H₅O₇)(H₂O)₃]⁻", "known_error": "Against 76 potentials that were measured, or follow from measured constants, ωB97M-V's values with 12 outer waters were 0.20 V off on average (34% of their mean size), with a mean error of +0.12. The other methods' average misses were: PBE0-D3(BJ) 0.19, r²SCAN-D4 0.31, CCSD(T) 0.08 (on 12). Between like-charged cases that differ only in the ion or the ligand, the 104 changes were off by 35% of their measured mean size, and 96% of the 83 of 0.2 V or more had the right sign. Within one oxidation state, the 46 changes were off by 14% of their measured mean size, and 100% of the 35 of 0.2 V or more had the right sign. The check of ωB97M-V, whose marks were 0.3 V, 50% and 85%, was passed. For the 5 with this case's charges, the mean error was +0.05, with a standard deviation of 0.33. For the 7 with this ion, the mean error was +0.07, with a standard deviation of 0.13. Too few have this ligand to give an error for those.", "scatter": "Independent searches of one solute's outer waters scatter by about 6 kJ/mol, which here is a standard deviation of about 0.08 in the value.", "standard potential against the hydrogen electrode, in V": {"ωB97M-V": 1.2, "PBE0-D3(BJ)": 1.39, "r²SCAN-D4": 0.4}, "agreement": "The 3 methods agree in sign, and span 0.99, or 82% of ωB97M-V's value. They share the structures and the model of the water, whose errors aren't in that spread."}, {"model": "with no outer waters", "equation": "[Co(C₆H₅O₇)(H₂O)₃] + e⁻ ⇌ [Co(C₆H₅O₇)(H₂O)₃]⁻", "known_error": "Against 76 potentials that were measured, or follow from measured constants, ωB97M-V's values with no outer waters were 0.47 V off on average (83% of their mean size), with a mean error of +0.43. The other methods' average misses were: PBE0-D3(BJ) 0.36, r²SCAN-D4 0.27, LC-ωPBE-D3(BJ) 0.44, CCSD(T) 0.29 (on 12). Between like-charged cases that differ only in the ion or the ligand, the 104 changes were off by 29% of their measured mean size, and 99% of the 83 of 0.2 V or more had the right sign. Within one oxidation state, the 46 changes were off by 18% of their measured mean size, and 100% of the 35 of 0.2 V or more had the right sign. The check of ωB97M-V, whose marks were 0.3 V, 50% and 85%, was missed. For the 5 with this case's charges, the mean error was +0.32, with a standard deviation of 0.23. For the 7 with this ion, the mean error was +0.54, with a standard deviation of 0.31. Too few have this ligand to give an error for those.", "standard potential against the hydrogen electrode, in V": {"ωB97M-V": 1.43, "PBE0-D3(BJ)": 1.38, "r²SCAN-D4": 0.47, "LC-ωPBE-D3(BJ)": 1.24}, "agreement": "The 4 methods agree in sign, and span 0.96, or 67% of ωB97M-V's value. They share the structures and the model of the water, whose errors aren't in that spread.", "in_another_continuum": {"ωB97M-V in C-PCM": 1.39}}], "free_energy's_parts_kJ_per_mol, with H₂ as the reductant": {"ωB97M-V energy in a vacuum": 1273.7, "ωB97M-V SMD solvation": -248.5, "the protons' cited hydration": -1112.5, "B3LYP-D4 nuclear motion, with spin and symmetry": -51.0, "total with no outer waters": -138.2, "ωB97M-V change to the model with outer waters": 22.1, "total with 12 outer waters": -116.2}, "species": [{"species": "[Co(C₆H₅O₇)(H₂O)₃]", "spin": "singlet", "spins_tried": ["singlet", "quintet"], "coordination_number": 6, "shape": "octahedral", "opposite_each_other": ["H₂O and alcohol O of C₆H₅O₇", "H₂O and carboxyl O (like atom 2) of C₆H₅O₇", "H₂O and carboxyl O (like atom 4) of C₆H₅O₇"], "bonds_to_the_centre": [{"donor": "alcohol O of C₆H₅O₇", "B3LYP-D4_lengths_Å": [1.842], "ωB97M-V_bond_orders": [0.53]}, {"donor": "carboxyl O (like atom 2) of C₆H₅O₇", "B3LYP-D4_lengths_Å": [1.869], "ωB97M-V_bond_orders": [0.45]}, {"donor": "carboxyl O (like atom 4) of C₆H₅O₇", "B3LYP-D4_lengths_Å": [1.874], "ωB97M-V_bond_orders": [0.44]}, {"donor": "H₂O", "B3LYP-D4_lengths_Å": [1.965, 1.967, 1.985], "ωB97M-V_bond_orders": [0.27, 0.28, 0.24]}], "ωB97M-V_charges_e": {"Co": 1.45, "C₆H₅O₇": -1.97, "H₂O, on average": 0.17}, "the_ligands'_movable_protons_are_on": {"carboxyl O (like atom 4)": 1}, "most_positive_proton": {"on": "O", "ωB97M-V_charge_e": 0.446, "B3LYP-D4_bond_length_Å": 0.973}, "ωB97M-V_levels_eV": {"highest filled": -9.807, "lowest empty": -0.098}, "ωB97M-V_dipole_D": 18.82, "ωB97M-V_SMD_solvation_energy_kJ_per_mol": -246.1, "B3LYP-D4_zero_point_energy_kJ_per_mol": 519.6, "symmetry_number": 0.5, "searched": {"relaxations by the learned potential": 868, "constitutions ranked by DFT": 96, "forms that DFT began to relax": 25}, "B3LYP-D4_harmonic_wavenumbers_cm⁻¹": "60 71 72 78 84 111 147 166 179 189 196 204 209 225 254 265 289 299 325 338 362 378 414 424 448 457 468 527 554 574 596 610 623 626 654 686 736 745 762 768 769 827 867 904 907 940 961 1038 1071 1104 1170 1201 1264 1296 1321 1341 1362 1375 1391 1401 1509 1581 1589 1624 1640 1694 1750 2869 3059 3061 3121 3153 3716 3720 3726 3788 3791 3796", "B3LYP-D4_atoms_Å": "Co 0.000 0.000 0.000; O -0.326 -0.369 -1.775; C -0.333 0.873 -2.464; C 1.111 1.321 -2.723; C 2.033 1.326 -1.512; O 1.652 0.793 -0.391; O 3.162 1.819 -1.618; C -1.092 0.710 -3.790; C -2.482 0.115 -3.660; O -3.407 0.414 -4.399; O -2.638 -0.802 -2.713; C -1.019 1.906 -1.539; O -0.921 1.602 -0.278; O -1.576 2.921 -1.947; H 1.561 0.622 -3.447; H 1.142 2.321 -3.182; H -0.517 0.019 -4.430; H -1.161 1.670 -4.315; O 0.252 0.436 1.920; O 0.951 -1.690 0.314; O -1.657 -0.929 0.507; H -1.769 -0.862 -2.191; H 0.261 1.397 2.071; H 1.099 0.109 2.269; H 1.821 -1.681 -0.122; H 0.480 -2.459 -0.053; H -1.844 -0.825 1.456; H -2.435 -0.568 0.045", "its_clusters_with_outer_waters": [{"hydrogen_bonds_given_to_the_outer_waters": 6, "hydrogen_bonds_taken_from_them": 6, "ωB97M-V_charge_on_them_e": 0.18, "B3LYP-D4_bonds_to_the_centre_Å": {"alcohol O of C₆H₅O₇": [1.866], "carboxyl O (like atom 2) of C₆H₅O₇": [1.88], "carboxyl O (like atom 4) of C₆H₅O₇": [1.885], "H₂O": [1.926, 1.954, 1.956]}, "ωB97M-V_chemical_potential_less_that_with_no_outer_waters_kJ_per_mol": -46.3}], "the_first_cluster's_B3LYP-D4_atoms_Å": "Co 0.000 0.000 0.000; O -0.017 -0.688 -1.735; C 0.169 0.412 -2.620; C 1.662 0.759 -2.704; C 2.364 0.905 -1.360; O 1.732 0.694 -0.261; O 3.567 1.226 -1.337; C -0.399 0.029 -3.996; C -1.859 -0.380 -3.943; O -2.671 -0.092 -4.809; O -2.220 -1.102 -2.889; C -0.611 1.607 -2.025; O -0.786 1.534 -0.750; O -1.037 2.538 -2.715; H 2.181 -0.047 -3.247; H 1.822 1.685 -3.276; H 0.169 -0.837 -4.373; H -0.284 0.852 -4.711; O 0.025 0.900 1.737; O 0.789 -1.612 0.774; O -1.733 -0.774 0.327; H -1.428 -1.144 -2.245; H -0.879 1.036 2.153; H 0.662 0.497 2.369; H 1.445 -1.335 1.467; H 1.284 -2.107 0.068; H -1.776 -1.216 1.226; H -2.463 -0.097 0.289; O 4.382 0.718 1.332; H 4.111 0.952 0.411; H 4.728 1.540 1.709; O -3.701 2.839 -1.727; H -4.167 2.305 -2.414; H -2.776 2.886 -2.046; O 2.248 -0.388 2.656; H 2.558 -0.799 3.476; H 3.041 0.035 2.232; O -5.000 1.135 -3.524; H -5.136 0.419 -2.866; H -4.294 0.775 -4.095; O -1.756 -2.051 2.653; H -1.994 -1.461 3.412; H -0.818 -2.263 2.780; O -4.815 -0.920 -1.615; H -5.334 -1.737 -1.562; H -3.961 -1.172 -2.019; O -1.847 4.208 2.416; H -0.922 4.106 2.079; H -1.762 4.677 3.259; O -2.535 -0.289 4.596; H -2.512 0.480 3.977; H -1.854 -0.101 5.260; O -2.390 1.549 2.595; H -2.995 1.338 1.852; H -2.281 2.535 2.590; O 1.822 -2.635 -1.478; H 1.486 -3.508 -1.728; H 1.156 -1.986 -1.816; O -3.820 0.914 0.235; H -4.354 0.245 -0.245; H -3.716 1.651 -0.421; O 0.640 3.631 1.377; H 1.384 3.857 1.956; H 0.545 2.657 1.456"}, {"species": "[Co(C₆H₅O₇)(H₂O)₃]⁻", "spin": "quartet", "spins_tried": ["quartet"], "ωB97M-V_⟨S²⟩": 3.755, "coordination_number": 6, "shape": "octahedral", "opposite_each_other": ["H₂O and alcohol OH of C₆H₅O₇", "H₂O and carboxyl O (like atom 2) of C₆H₅O₇", "H₂O and carboxyl O (like atom 4) of C₆H₅O₇"], "bonds_to_the_centre": [{"donor": "carboxyl O (like atom 4) of C₆H₅O₇", "B3LYP-D4_lengths_Å": [2.057], "ωB97M-V_bond_orders": [0.2]}, {"donor": "carboxyl O (like atom 2) of C₆H₅O₇", "B3LYP-D4_lengths_Å": [2.064], "ωB97M-V_bond_orders": [0.2]}, {"donor": "alcohol OH of C₆H₅O₇", "B3LYP-D4_lengths_Å": [2.113], "ωB97M-V_bond_orders": [0.15]}, {"donor": "H₂O", "B3LYP-D4_lengths_Å": [2.136, 2.143, 2.157], "ωB97M-V_bond_orders": [0.15, 0.15, 0.14]}], "ωB97M-V_charges_e": {"Co": 1.41, "C₆H₅O₇": -2.66, "H₂O, on average": 0.08}, "ωB97M-V_spin_on_the_centre": 2.78, "the_ligands'_movable_protons_are_on": {"alcohol O, bound to the centre": 1}, "most_positive_proton": {"on": "O", "ωB97M-V_charge_e": 0.433, "B3LYP-D4_bond_length_Å": 0.971}, "ωB97M-V_levels_eV": {"highest filled": -9.464, "lowest empty": 0.619}, "ωB97M-V_dipole_D": 27.42, "ωB97M-V_SMD_solvation_energy_kJ_per_mol": -494.5, "B3LYP-D4_zero_point_energy_kJ_per_mol": 499.6, "symmetry_number": 0.5, "searched": {"relaxations by the learned potential": 2156, "constitutions ranked by DFT": 224, "forms that DFT began to relax": 47}, "other_forms": [{"form": "[Co(C₆H₅O₇)(H₂O)₂]⁻", "spin": "quartet", "shape": "trigonal bipyramidal", "donors": {"alcohol OH of C₆H₅O₇": 1, "carboxyl O (like atom 4) of C₆H₅O₇": 1, "carboxyl O (like atom 2) of C₆H₅O₇": 1, "H₂O": 2}, "the_ligands'_movable_protons_are_on": {"alcohol O, bound to the centre": 1}, "free_energy_above_it_with_no_outer_waters_kJ_per_mol": {"ωB97M-V": 19.4, "PBE0-D3(BJ)": 13.3, "r²SCAN-D4": 17.4, "LC-ωPBE-D3(BJ)": 12.3}}], "B3LYP-D4_harmonic_wavenumbers_cm⁻¹": "33 47 54 62 67 75 78 98 104 113 121 129 133 140 174 195 216 225 247 275 288 307 316 323 333 374 392 396 403 414 469 522 529 535 544 544 577 622 685 733 751 830 845 890 914 946 956 998 1070 1093 1172 1198 1276 1306 1317 1377 1393 1397 1416 1423 1461 1577 1578 1579 1584 1605 1631 2947 3053 3056 3121 3150 3748 3750 3753 3825 3827 3829", "B3LYP-D4_atoms_Å": "Co 0.000 0.000 0.000; O -1.277 1.268 1.106; C -2.545 1.248 0.426; C -3.326 2.512 0.819; C -2.561 3.818 0.566; O -3.209 4.851 0.283; O -1.291 3.776 0.695; C -3.303 -0.011 0.862; C -2.643 -1.379 0.652; O -1.394 -1.463 0.381; O -3.371 -2.384 0.795; C -2.302 1.212 -1.116; O -1.140 0.843 -1.500; O -3.235 1.515 -1.878; H -4.293 2.537 0.303; H -3.531 2.463 1.902; H -4.286 -0.032 0.370; H -3.499 0.071 1.945; O 1.489 1.525 -0.331; O 1.148 -0.601 1.706; O 1.115 -1.294 -1.283; H 0.673 -1.206 2.299; H 2.241 1.519 0.283; H 1.447 -2.107 -0.870; H -0.998 2.238 1.042; H 1.122 2.423 -0.281; H 1.887 -0.886 -1.707; H 1.996 -1.036 1.519", "its_clusters_with_outer_waters": [{"hydrogen_bonds_given_to_the_outer_waters": 6, "hydrogen_bonds_taken_from_them": 9, "ωB97M-V_charge_on_them_e": -0.18, "B3LYP-D4_bonds_to_the_centre_Å": {"carboxyl O (like atom 2) of C₆H₅O₇": [2.084], "carboxyl O (like atom 4) of C₆H₅O₇": [2.117], "alcohol OH of C₆H₅O₇": [2.127], "H₂O": [2.125, 2.138, 2.153]}, "ωB97M-V_chemical_potential_less_that_with_no_outer_waters_kJ_per_mol": -31.3}], "the_first_cluster's_B3LYP-D4_atoms_Å": "Co 0.000 0.000 0.000; O -1.457 1.074 1.117; C -2.681 1.064 0.363; C -3.544 2.267 0.789; C -2.818 3.597 0.590; O -3.414 4.565 0.065; O -1.602 3.632 0.983; C -3.412 -0.246 0.666; C -2.652 -1.552 0.467; O -1.428 -1.558 0.125; O -3.294 -2.614 0.682; C -2.360 1.154 -1.159; O -1.157 0.855 -1.507; O -3.253 1.478 -1.949; H -4.494 2.261 0.243; H -3.765 2.160 1.864; H -4.333 -0.302 0.067; H -3.730 -0.229 1.720; O 1.429 1.609 0.049; O 1.025 -0.940 1.624; O 1.218 -1.025 -1.407; H 0.398 -1.372 2.270; H 1.936 1.616 0.899; H 1.793 -1.699 -0.985; H -1.229 2.047 1.208; H 1.103 2.534 -0.113; H 1.808 -0.400 -1.884; H 1.579 -1.677 1.272; O -0.177 -3.931 -0.447; H -0.662 -3.101 -0.210; H -0.186 -3.925 -1.433; O -0.284 -3.637 -3.204; H 0.610 -3.609 -3.577; H -0.631 -2.718 -3.310; O -1.628 6.364 -1.089; H -0.798 5.858 -1.104; H -2.264 5.754 -0.642; O 0.485 4.056 -0.684; H -0.341 3.966 -0.151; H 0.287 3.680 -1.571; O -1.396 -1.130 -3.496; H -1.236 -0.702 -4.350; H -1.248 -0.424 -2.828; O -0.665 -2.139 3.320; H -0.249 -2.406 4.153; H -0.990 -2.980 2.908; O -1.676 -4.358 2.037; H -1.022 -4.598 1.356; H -2.325 -3.813 1.528; O 2.558 1.175 2.482; H 3.502 0.955 2.494; H 2.092 0.316 2.348; O 0.213 2.636 -3.105; H 1.104 2.234 -3.056; H -0.352 1.974 -2.646; O 2.216 -2.963 0.247; H 2.946 -3.591 0.345; H 1.397 -3.487 0.020; O -5.836 -2.594 1.698; H -4.922 -2.596 1.321; H -6.066 -3.530 1.790; O 2.565 1.166 -2.399; H 2.392 1.436 -1.466; H 3.519 1.264 -2.538"}], "run_times": ["a search by a learned potential (OrbMol-v2, with a cheap continuum), with single points and forces by B3LYP-D4 in C-PCM water in PySCF, 3 runs (34 atoms): 1,902 to 3,630 s each on 16 vCPUs (AMD EPYC, Intel Xeon).", "relaxation of the likeliest forms by B3LYP-D4 in C-PCM water, in PySCF, 11 runs (25 to 34 atoms): 494 to 3,834 s each on 16 vCPUs (AMD EPYC, Intel Xeon).", "a search by a learned potential (OrbMol-v2, with a cheap continuum and a closed-shell stand-in for the centre), with single points and forces by B3LYP-D4 in C-PCM water in PySCF, 3 runs (31 to 34 atoms): 2,032 to 2,262 s each on 16 vCPUs (AMD EPYC, Intel Xeon).", "a search by a learned potential, with no result as it passed its time limit: 5,404 s on 16 vCPUs (AMD EPYC).", "a search by a learned potential (OrbMol-v2, with a cheap continuum), with single points and forces by B3LYP-D4 in C-PCM water in PySCF (34 atoms): 3,641 s on 32 vCPUs (AMD EPYC).", "a search by a learned potential (OrbMol-v2, with a cheap continuum), with single points by B3LYP-D4 in C-PCM water in PySCF (3 atoms): 18 s on 8 vCPUs (AMD EPYC).", "relaxation of the likeliest forms by B3LYP-D4 in C-PCM water, in PySCF (3 atoms): 17 s on 4 vCPUs (AMD EPYC).", "vibrations by B3LYP-D4 in C-PCM water, in PySCF, 2 runs (2 to 3 atoms): 5 to 7 s each on 4 vCPUs (AMD EPYC).", "def2-TZVPD single points in PySCF, in four functionals in SMD water, and in ωB97M-V also in C-PCM and a vacuum, 2 runs (2 to 3 atoms): 5 to 11 s each on 4 vCPUs (AMD EPYC).", "def2-TZVPD single points in PySCF, in four functionals in SMD water, and in ωB97M-V also in C-PCM and a vacuum, 17 runs (25 to 31 atoms): 1,230 to 2,886 s each on 8 vCPUs (AMD EPYC, Intel Xeon).", "vibrations by B3LYP-D4 in C-PCM water, in PySCF, 3 runs (25 to 28 atoms): 1,400 to 1,631 s each on 16 vCPUs (AMD EPYC, Intel Xeon).", "a search of outer waters by a learned potential (OrbMol-v2, with a cheap continuum), 2 runs (64 atoms): 929 to 1,459 s each on 32 vCPUs (AMD EPYC, Intel Xeon).", "relaxation with outer waters by B3LYP-D4 in C-PCM water, in PySCF, 3 runs (64 atoms): 1,663 to 4,486 s each on 32 vCPUs (AMD EPYC, Intel Xeon).", "vibrations with outer waters by B3LYP-D4 in C-PCM water, in PySCF, 10 runs (64 atoms): 3,191 to 5,846 s each on 32 vCPUs (AMD EPYC, Intel Xeon).", "def2-TZVPD single points in PySCF, in three functionals in SMD water, 2 runs (64 atoms): 1,755 to 2,185 s each on 60 vCPUs (AMD EPYC).", "a search by a learned potential (OrbMol-v2, with a cheap continuum), with single points by B3LYP-D4 in C-PCM water in PySCF, 2 runs (34 atoms): 2,591 to 2,968 s each on 16 vCPUs (AMD EPYC, Intel Xeon).", "a search by a learned potential (OrbMol-v2, with a cheap continuum and a closed-shell stand-in for the centre), with single points by B3LYP-D4 in C-PCM water in PySCF (31 atoms): 2,062 s on 16 vCPUs (AMD EPYC).", "def2-TZVPD single points in PySCF, in four functionals in SMD water, and in ωB97M-V also in C-PCM and a vacuum, 2 runs (34 atoms): 1,320 to 1,383 s each on 16 vCPUs (AMD EPYC).", "vibrations by B3LYP-D4 in C-PCM water, in PySCF (28 atoms): 1,519 s on 32 vCPUs (Intel Xeon).", "a search of outer waters by a learned potential (OrbMol-v2, with a cheap continuum), with a closed-shell stand-in for the centre (64 atoms): 2,123 s on 32 vCPUs (AMD EPYC).", "relaxation by B3LYP-D4 in C-PCM water, in PySCF (2 atoms): 17 s on 4 vCPUs (AMD EPYC)."]}